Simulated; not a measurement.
{"formula": "Sr2PdBi3", "space_group": "Pmm2", "property": "relaxed structure and formation energy", "method": {"name": "r²SCAN+rVV10", "program": "dft"}, "notes": ["A learned potential took the relaxation's first steps, and DFT finished it. No distortion of lower symmetry was looked for, except any that an order of spins or orbitals brings, so the crystal may be unstable against one.", "The hull is built from a list of measured and predicted phases of these elements, in the same method. Most of those were relaxed by a learned potential and then loosely by DFT, which in a few left the potential's cell as it was.", "In our tests the cohesive energies of 22 transition metals missed by 0.4 eV per atom on average, and a compound carries its elements' errors in proportion.", "Without spin–orbit coupling, which lowers free atoms of Tl, Pb, Bi and Po, the cohesive energy is too high.", "The states at the Fermi level are averaged over about 0.1 eV.", "A label such as Sr1 counts that element's sites, in the structure's order.", "The formation energy is relative to fcc Sr (ferromagnetic in r²SCAN+rVV10, unlike the real metal; the moments lower that metal by about 8 meV per Sr atom), fcc Pd (ferromagnetic in r²SCAN+rVV10, unlike the real metal; the moments lower that metal by about 10 meV per Pd atom) and rhombohedral Bi.", "Our list of phases has no other structure of this formula, so none was compared."], "values": {"formation_energy_eV_per_atom": -0.679, "energy_above_hull_meV_per_atom": 116, "cohesive_energy_eV_per_atom": 3.34, "band_gap_eV": 0.0, "states_at_fermi_level_per_eV_per_atom": 0.29, "unenhanced_sommerfeld_coefficient_mJ_per_K2_per_mol_of_atoms": 0.69, "density_g_per_cm3": 7.74, "volume_Å3_per_atom": 32.5, "magnetic_order": "none", "formation_energy_with_spin_orbit_eV_per_atom": -0.672, "band_gap_with_spin_orbit_eV": 0.0, "states_at_fermi_level_with_spin_orbit_per_eV_per_atom": 0.3, "dimensions_of_bonding": 3, "is_polar": true, "nearest_neighbours_Å": {"Pd–Bi": 2.67, "Bi–Bi": 3.1, "Sr–Pd": 3.4, "Sr–Bi": 3.45}, "neighbours": {"Sr1": "2 Pd at 3.40 Å and 10 Bi (4 at 3.65, 4 at 3.74 and 2 at 4.25 Å)", "Sr2": "8 Bi (2 at 3.45, 4 at 3.51 and 2 at 3.77 Å) and 4 Pd at 3.67 Å", "Pd": "3 Bi (2 at 2.67 and 1 at 2.68 Å) and 6 Sr (2 at 3.40 and 4 at 3.67 Å)", "Bi1": "1 Pd at 2.68 Å, 2 Bi at 3.10 Å and 6 Sr (4 at 3.51 and 2 at 4.25 Å)", "Bi2": "2 Pd at 2.67 Å (133° apart), 1 Bi at 3.20 Å and 6 Sr (2 at 3.45 and 4 at 3.65 Å)", "Bi3": "3 Bi (2 at 3.10 and 1 at 3.20 Å) and 6 Sr (4 at 3.74 and 2 at 3.77 Å)"}, "lowest_mixture_of_other_formulas": [{"formula": "Sr2Pd3Bi4", "space_group": "I4/mmm", "share_of_atoms": 0.5, "formation_energy_eV_per_atom": -0.66, "structure_is_by_analogy": true}, {"formula": "Sr2Bi3", "space_group": "Pnna", "share_of_atoms": 0.321, "formation_energy_eV_per_atom": -0.855, "structure_is_from": "the Materials Project"}, {"formula": "Sr11Bi10", "space_group": "I4/mmm", "share_of_atoms": 0.179, "formation_energy_eV_per_atom": -1.06, "structure_is_from": "the Materials Project"}], "energy_above_that_mixture_meV_per_atom": 116}, "structure": {"cell": {"a": 4.508, "b": 4.897, "c": 8.833}, "sites": [["Sr", "1a", 0, 0, 0], ["Sr", "1b", 0, 0.5, 0.4641], ["Pd", "1c", 0.5, 0, 0.2882], ["Bi", "1c", 0.5, 0, 0.5922], ["Bi", "1d", 0.5, 0.5, 0.1686], ["Bi", "1d", 0.5, 0.5, 0.8065]], "relaxed_in": "r²SCAN+rVV10", "before_relaxation": {"source": "a calculated one from the Alexandria database", "space_group": "Pmm2", "cell": {"a": 4.551, "b": 4.949, "c": 8.99}, "sites": [["Sr", "1a", 0, 0, 0], ["Sr", "1b", 0, 0.5, 0.4612], ["Pd", "1c", 0.5, 0, 0.2863], ["Bi", "1c", 0.5, 0, 0.59], ["Bi", "1d", 0.5, 0.5, 0.1653], ["Bi", "1d", 0.5, 0.5, 0.8065]]}}, "notes_on_the_results": {"notes": ["The values with spin–orbit coupling rest on a further run, with no atom moved. All the others leave it out. The coupling's change in the states at the Fermi level is only rough, above all near a band's edge, since its tetrahedra aren't corrected for the bands' curvature.", "No moments survive from a start with parallel spins."], "on_the_method": {"known_error": "On compounds with a large volume per atom in our tests, it missed measured formation enthalpies by 0.06 eV per atom and volumes by 1.7% on average. Its competing phases and elements may have used any of our builds. Put on one zero, their energies agreed within 0.13 meV per atom in nine of ten, but about one magnetic run in fifty ended in another state."}}, "run_times": {"relaxation_and_ground_state": ["The learned potential PET-MAD, first guess at the structure, which DFT may not use (6 atoms): 12 s on 4 vCPUs (AMD EPYC).", "r²SCAN+rVV10 single point, 4 runs (6 atoms): from 14 s (180 k-points, light settings) to 36 s (448 k-points) on 4 vCPUs (Intel Xeon), summing to 1.7 min.", "r²SCAN+rVV10 relaxation, 2 runs (6 atoms): 7 s (180 k-points, 6 steps) and 10 s (448 k-points, 5 steps) on 16 vCPUs (AMD EPYC).", "r²SCAN+rVV10 single point with band energies (6 atoms, 252 k-points, bands at 212 k-points): 7 s on 16 vCPUs (AMD EPYC).", "r²SCAN+rVV10 single point with density of states (6 atoms, 108 k-points, 864-point k-mesh for the density of states): 13 s on 16 vCPUs (Intel Xeon).", "r²SCAN+rVV10+SOC single point with density of states (6 atoms, 108 k-points, 864-point k-mesh for the density of states): 66 s on 16 vCPUs (Intel Xeon).", "Together these used 35 vCPU-minutes."]}}